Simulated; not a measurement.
{"formula": "BaAg2SnS4", "space_group": "I222", "property": "relaxed structure and ground state", "method": {"name": "BLYP", "program": "dft", "in_general": "The crystal is relaxed with density functional theory in a plane-wave PAW code, using BLYP, a GGA functional, with spin. DFT starts from a learned potential's guess (PET-MAD or PET-OMat) where that lies near the starting structure, and from the starting structure too where the guess goes far. A few collinear magnetic orders are tried wherever a moment survives, and the relaxation keeps the starting symmetry unless such an order lowers it. All this is at 0 K, for perfectly ordered crystals, without zero-point energy, spin–orbit coupling, a Hubbard U or long-range dispersion forces."}, "structure": {"cell": {"a": 6.978, "b": 7.722, "c": 8.482}, "sites": [["Ag", "4i", 0, 0, 0.3176], ["Ba", "2b", 0.5, 0, 0], ["Sn", "2d", 0, 0.5, 0], ["S", "8k", 0.2052, 0.3215, 0.1725]], "relaxed_in": "BLYP", "starting_structure": "a measured one from the Crystallography Open Database", "before_relaxation": {"space_group": "I222", "cell": {"a": 6.854, "b": 7.127, "c": 8.117}, "sites": [["Ag", "4i", 0, 0, 0.2959], ["Ba", "2b", 0.5, 0, 0], ["Sn", "2d", 0, 0.5, 0], ["S", "8k", 0.2016, 0.3057, 0.1681]]}}, "values": {"volume_Å3_per_atom": 28.56, "density_g_per_cm3": 4.36, "formation_energy_eV_per_atom": -0.82, "band_gap_eV": 0.59, "least_direct_gap_eV": 1.17, "magnetic_order": "none"}, "measured": ["Measured at an unlisted temperature: a = 6.854 Å, b = 7.127 Å and c = 8.117 Å (Teske and Vetter, Zeitschrift für anorganische und allgemeine Chemie 427, 200, 1976; COD 1509717). The relaxed volume is 15.3% larger. In the measured cell, the relaxed fractional coordinates put every atom within 0.18 Å of its measured place."], "notes_on_the_results": {"notes": ["Relaxed BaAg₂SnS₄: space group I222, 8 atoms in the primitive cell, 28.56 Å³ per atom, 4.36 g/cm³", "Neighbours: Ag has 4 S (2 at 2.48 and 2 at 3.12 Å, the nearest two 176° apart) and 1 Ag at 3.09 Å [AgS₄, with angles of 87, 94, 134 and 176°]. Ba has 8 S (4 at 3.41 and 4 at 3.54 Å) [BaS₈ triangular dodecahedron]. Sn has 4 S at 2.47 Å [SnS₄ tetrahedron]. S has 1 Sn at 2.47 Å, 2 Ag at 2.48 and 3.12 Å and 2 Ba at 3.41 and 3.54 Å. The shortest Ag–Sn distance is 3.82 Å.", "DFT ends in this structure both from the starting structure and from a learned potential's guess.", "Formation energy: −0.820 eV per atom, from fcc Ag (space group Fm-3m), bcc Ba (space group Im-3m), grey Sn (space group Fd-3m) and orthorhombic S₈ (space group Fddd).", "Magnetism: no moments survive from a start with parallel spins.", "Band gap (BLYP): 0.59 eV, indirect, from the zone-boundary point k = (0, 0, 1) to Γ. The least direct gap is 1.17 eV, at the zone-boundary point k = (0, 0, 1). Here k is in the reciprocal axes of the conventional cell."]}, "run_times": {"this_calculation": ["BLYP single point, 5 runs (8 atoms): from 9 s (192 k-points) to 16 s (6×6×6 k-mesh) on 4 vCPUs, summing to 61 s.", "BLYP relaxation, 4 runs (8 atoms): from 10 s (45 k-points, 2 steps) to 23 s (96 k-points, 8 steps) on 4 vCPUs, summing to 58 s.", "BLYP single point with band energies, 2 runs (8 atoms, 108 k-points): 7 s (bands at 8 k-points) and 19 s (bands at 107 k-points) on 4 vCPUs (AMD EPYC).", "Together these used 9.7 vCPU-minutes."]}}